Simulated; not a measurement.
{"formula": "CaFeSi2O6", "space_group": "C2/c", "property": "the elastic constants, and the bulk, shear and Young's moduli", "method": {"name": "small strains, starting from the crystal as relaxed in optB88-vdW", "program": "VASP 6.6.1", "run_in": "optB88-vdW", "as_run": ["VASP strained the relaxed crystal, in optB88-vdW."], "in_general": "The cell is strained slightly along each independent direction, its atoms are relaxed, and the elastic constants are read from the stresses, in the ground state's own method and magnetic order. The moduli are Hill's means for a dense polycrystal at 0 K. They say how a perfect crystal gives at first, and nothing of when it yields or breaks. Our DFT code, VASP or ABINIT gives the forces and stresses, and our own scripts fit the constants to them. Outside our DFT code they also relax the atoms, and they correct VASP's stress for its cutoff."}, "notes": ["VASP strained the relaxed crystal, in optB88-vdW."], "values": {"bulk_modulus_in_GPa": 122, "shear_modulus_in_GPa": 60, "Young's_modulus_in_GPa": 154}, "structure": {"cell": {"a": 9.973, "b": 8.89, "c": 5.211, "beta": 103.56}, "sites": [["Ca", "4e", 0, 0.1959, 0.25], ["Fe", "4e", 0, 0.5814, 0.25], ["Si", "8f", 0.2106, 0.0967, 0.7673], ["O", "8f", 0.1227, 0.4045, 0.1552], ["O", "8f", 0.1341, 0.252, 0.6694], ["O", "8f", 0.1482, 0.0245, 0.0146]], "relaxed_in": "optB88-vdW", "starting_structure": "a measured one from the Crystallography Open Database"}, "notes_on_the_results": {"notes": ["Elastic constants in GPa (atoms relaxed under strains of about 1%, x along a and y in the plane of a and b): C₁₁ = 231, C₁₂ = 93.7, C₁₃ = 69.9, C₂₂ = 174, C₂₃ = 70.5, C₃₃ = 244, C₄₄ = 52.3, C₅₅ = 49.8, C₆₆ = 67.0, C₁₅ = 14.6, C₂₅ = 6.7, C₃₅ = 19.4, C₄₆ = −6.6.", "A polycrystal, by Hill's mean: bulk modulus 122 GPa, shear modulus 59.6 GPa, Young's modulus 154 GPa, Poisson's ratio 0.29."]}, "run_times": {"this_calculation": ["The learned potential PET-OMat, finite-difference Hessian to precondition DFT's relaxation, 9 runs (20 atoms): 9 to 13 s each on 4 vCPUs (AMD EPYC), summing to 1.7 min.", "VASP, optB88-vdW relaxation in a fixed cell for the elastic constants, 9 runs (20 atoms, 704 k-points, spin-polarised): from 34 min (2 steps) to 5.5 h (7 steps) on 32 vCPUs, summing to 18 h.", "VASP, optB88-vdW single point for the elastic constants (20 atoms, 704 k-points, spin-polarised): 23 min on 32 vCPUs (AMD EPYC).", "Together these used 590 vCPU-hours."]}}